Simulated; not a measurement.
{"formula": "C10H11BrN3O3Re", "space_group": "P-1", "property": "relaxed structure and formation energy", "method": {"name": "r²SCAN+rVV10", "program": "dft", "known_error": "On molecular and organic crystals with hydrogen in our tests, none with a Hubbard U, it put 14 formation energies 0.1 eV per atom below their measured enthalpies, and made volumes 5% too small, on average. Its competing phases and elements may have used any of our builds. Put on one zero, their energies agreed within 0.13 meV per atom in nine of ten, but about one magnetic run in fifty ended in another state."}, "notes": ["The values with spin–orbit coupling rest on a further run, with no atom moved. All the others leave it out.", "The hull is built from a list of measured and predicted phases of these elements, in the same method. Most of those were relaxed by a learned potential and then loosely by DFT, which in a few left the potential's cell as it was.", "In our tests the cohesive energies of 22 transition metals missed by 0.4 eV per atom on average, and a compound carries its elements' errors in proportion.", "The formation energy leaves out zero-point energy, which matters with so much hydrogen, and in our tests those of compounds rich in N–H bonds lay 0.06 to 0.19 eV per atom below their measured enthalpies.", "The cohesive energy is relative to free atoms, and not to free molecules.", "An organic compound can lie far above the hull and still keep, since its bonds change only over high barriers.", "The groups are judged by their atoms' distances, and leave out bonds to metals.", "A label such as C1 counts that element's sites, in the structure's order.", "The formation energy is relative to hcp Re, graphite, O₂ molecules, N₂ molecules, H₂ molecules and solid Br₂.", "Our list of phases has no other structure of this formula, so none was compared.", "In a crystal of molecules, the gap in r²SCAN+rVV10 was typically 35 to 45% narrower than by G₀W₀ in our tests."], "caution": "Some of these results are doubtful; see the notes after them.", "structure": {"cell": {"a": 7.287, "b": 8.54, "c": 11.854, "alpha": 100.62, "beta": 106.6, "gamma": 107.41}, "sites": [["Re", "2i", 0.0595, 0.0495, 0.2347], ["C", "2i", 0.0665, 0.1714, 0.8837], ["C", "2i", 0.2195, 0.9555, 0.34], ["C", "2i", 0.2315, 0.4902, 0.6919], ["C", "2i", 0.2323, 0.4579, 0.5648], ["C", "2i", 0.2233, 0.7912, 0.9406], ["C", "2i", 0.2716, 0.1126, 0.1709], ["C", "2i", 0.2406, 0.4628, 0.3791], ["C", "2i", 0.2617, 0.5159, 0.2695], ["C", "2i", 0.2776, 0.5677, 0.4955], ["C", "2i", 0.3432, 0.7251, 0.0237], ["O", "2i", 0.1421, 0.3092, 0.9517], ["O", "2i", 0.3121, 0.8925, 0.3994], ["O", "2i", 0.4019, 0.1461, 0.1311], ["N", "2i", 0.1247, 0.8448, 0.8761], ["N", "2i", 0.175, 0.2985, 0.4915], ["N", "2i", 0.1755, 0.297, 0.3773], ["H", "2i", 0.1287, 0.1866, 0.5124], ["H", "2i", 0.0988, 0.392, 0.6955], ["H", "2i", 0.127, 0.5423, 0.2214], ["H", "2i", 0.2237, 0.6159, 0.721], ["H", "2i", 0.2438, 0.642, 0.0596], ["H", "2i", 0.2742, 0.416, 0.2038], ["H", "2i", 0.3703, 0.4874, 0.757], ["H", "2i", 0.3271, 0.7055, 0.5249], ["H", "2i", 0.3967, 0.6338, 0.2975], ["H", "2i", 0.4118, 0.6515, 0.9756], ["H", "2i", 0.4668, 0.8313, 0.1005], ["Br", "2i", 0.2385, 0.0345, 0.6754]], "relaxed_in": "r²SCAN+rVV10", "before_relaxation": {"source": "a measured one from the Crystallography Open Database", "space_group": "P-1", "cell": {"a": 7.829, "b": 8.585, "c": 12.186, "alpha": 99.71, "beta": 107.18, "gamma": 108.6}, "sites": [["Re", "2i", 0.0493, 0.0555, 0.2372], ["C", "2i", 0.0606, 0.1651, 0.8759], ["C", "2i", 0.2076, 0.9716, 0.3431], ["C", "2i", 0.2207, 0.502, 0.6808], ["C", "2i", 0.2245, 0.4663, 0.5572], ["C", "2i", 0.2304, 0.7988, 0.939], ["C", "2i", 0.2473, 0.1218, 0.1752], ["C", "2i", 0.2473, 0.4704, 0.3798], ["C", "2i", 0.286, 0.5235, 0.2762], ["C", "2i", 0.2903, 0.5745, 0.4936], ["C", "2i", 0.3522, 0.7392, 0.0209], ["O", "2i", 0.1228, 0.3015, 0.9423], ["O", "2i", 0.3026, 0.9196, 0.4039], ["O", "2i", 0.3669, 0.1522, 0.1363], ["N", "2i", 0.131, 0.8464, 0.875], ["N", "2i", 0.1488, 0.3077, 0.4825], ["N", "2i", 0.1588, 0.3048, 0.3735], ["H", "2i", 0.0989, 0.2168, 0.5018], ["H", "2i", 0.1084, 0.4152, 0.682], ["H", "2i", 0.1723, 0.5315, 0.224], ["H", "2i", 0.2152, 0.6125, 0.703], ["H", "2i", 0.2733, 0.6559, 0.0481], ["H", "2i", 0.3179, 0.4399, 0.2329], ["H", "2i", 0.336, 0.5011, 0.7367], ["H", "2i", 0.3515, 0.6936, 0.5212], ["H", "2i", 0.3926, 0.6332, 0.3052], ["H", "2i", 0.4176, 0.6875, 0.9806], ["H", "2i", 0.4465, 0.8345, 0.0885], ["Br", "2i", 0.2273, 0.0407, 0.6781]]}}, "values": {"formation_energy_eV_per_atom": -0.296, "energy_above_hull_meV_per_atom": 209, "cohesive_energy_eV_per_atom": 4.96, "band_gap_eV": 3.62, "gap_is_direct": false, "least_direct_gap_eV": 3.69, "density_g_per_cm3": 2.51, "volume_Å3_per_atom": 11.11, "magnetic_order": "none", "formation_energy_with_spin_orbit_eV_per_atom": -0.292, "band_gap_with_spin_orbit_eV": 3.54, "least_direct_gap_with_spin_orbit_eV": 3.61, "covalent_groups_of_non_metals_per_formula_unit": {"CO": 3, "C5H8N2": 1, "C2H3N": 1}, "dimensions_of_bonding": 0, "is_polar": false, "nearest_neighbours_Å": {"N–H": 1.02, "C–H": 1.08, "C–N": 1.15, "C–O": 1.15, "Re–C": 1.89, "H–Br": 2.59}, "neighbours": {"Re": "3 C (1 at 1.89, 1 at 1.90 and 1 at 1.91 Å), 2 N at 2.12 and 2.20 Å and 1 Br at 2.65 Å [ReC₃N₂Br octahedron, uneven bonds, angles 84 to 95°]", "C1, C2 and C6": "1 O at 1.15 to 1.16 Å and 1 Re at 1.89 to 1.91 Å (O–C–Re 177 to 178°)", "C3, C8 and C10": "3 H at 1.09 to 1.10 Å and 1 C at 1.44 to 1.49 Å", "C4 and C7": "1 N at 1.34 to 1.35 Å and 2 C at 1.38 to 1.49 Å", "C5": "1 N at 1.15 Å and 1 C at 1.44 Å (N–C–C 178°)", "C9": "1 H at 1.08 Å and 2 C at 1.38 and 1.40 Å (C–C–C 106°)", "O1, O2 and O3": "1 C at 1.15 to 1.16 Å", "N1": "1 C at 1.15 Å and 1 Re at 2.12 Å (C–N–Re 177°)", "N2": "1 H at 1.02 Å, 1 C at 1.34 Å and 1 N at 1.35 Å (C–N–N 112°)", "N3": "1 C at 1.35 Å, 1 N at 1.35 Å (C–N–N 106°) and 1 Re at 2.20 Å", "H1": "1 N at 1.02 Å, facing 1 Br at 2.59 Å (N–H···Br 142°)", "H2, H3, H4, H5, H6, H7, H8, H9, H10 and H11": "1 C at 1.08 to 1.10 Å", "Br": "2 H at 2.59 and 2.67 Å (bonded to other atoms) and 1 Re at 2.65 Å"}, "lowest_mixture_of_other_formulas": [{"formula": "C", "share_of_atoms": 0.297}, {"formula": "NH4CH2O2N", "space_group": "Ibam", "share_of_atoms": 0.284, "formation_energy_eV_per_atom": -0.731, "structure_is_from": "the Materials Project"}, {"formula": "NH4Br", "space_group": "P-43m", "share_of_atoms": 0.207, "formation_energy_eV_per_atom": -0.6, "structure_is_from": "the Materials Project"}, {"formula": "(NH4)2CO3·H2O", "space_group": "Pnma", "share_of_atoms": 0.147, "formation_energy_eV_per_atom": -0.855, "structure_is_from": "OQMD"}, {"formula": "Re2C", "space_group": "P6_3/mmc", "share_of_atoms": 0.039, "formation_energy_eV_per_atom": -0.104, "structure_is_from": "the Materials Project"}, {"formula": "ReO2", "space_group": "Pbcn", "share_of_atoms": 0.026, "formation_energy_eV_per_atom": -1.69, "structure_is_from": "the Materials Project"}], "energy_above_that_mixture_meV_per_atom": 209}, "measured": ["Measured at an unlisted temperature: a = 7.829 Å, b = 8.585 Å, c = 12.186 Å, α = 99.71°, β = 107.18° and γ = 108.60° (Arroyo et al., Inorganic chemistry, 2006; COD 4350351). The relaxed volume is 9.2% smaller. In the measured cell, the relaxed fractional coordinates put the farthest atom 0.41 Å from its measured place."], "notes_on_the_results": {"notes": ["DFT reaches this structure both by itself and after a learned potential has taken the relaxation's first steps. No distortion of lower symmetry was looked for, except any that an order of spins or orbitals brings, so the crystal may be unstable against one.", "Its volume ends 9% smaller and its cell's a ends 7% shorter than in the measured structure from which it began. The calculation leaves out thermal and zero-point expansion.", "The strongest bonds, judged by their lengths, form separate ReC₁₀O₃N₃H₁₁Br groups, and the shortest contact between those is H–H at 2.30 Å. Between atoms other than H it is O–O at 2.86 Å.", "No moments survive from a start with parallel spins.", "The band gap is indirect, from the zone-boundary point k = (0.5, 0, 0) to the zone-boundary point k = (0, 0.5, −0.5). The least direct gap lies at a point near k = (0.17, 0.33, 0.17). Here k is in the reciprocal axes of the conventional cell."]}, "run_times": {"relaxation_and_ground_state": ["The learned potential PET-MAD, first guess at the structure, which DFT may not use (58 atoms): 55 s on 4 vCPUs (AMD EPYC).", "r²SCAN+rVV10 single point, 3 runs (58 atoms): from 5 s (12 k-points) to 13 s (18 k-points, spin-polarised) on 16 vCPUs (AMD EPYC), summing to 28 s.", "r²SCAN+rVV10 relaxation, 5 runs (58 atoms): from 7 s (12 k-points, 2 steps) to 67 s (18 k-points, 15 steps) on 16 vCPUs, summing to 2.0 min.", "r²SCAN+rVV10 single point with band energies, 2 runs (58 atoms, 18 k-points): 19 s (bands at 74 k-points) and 49 s (bands at 52 k-points) on 16 vCPUs.", "r²SCAN+rVV10+SOC single point with band energies (58 atoms, 12 k-points, bands at 14 k-points): 37 s on 16 vCPUs (Intel Xeon).", "Together these used 72 vCPU-minutes."]}}